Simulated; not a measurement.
{"formula": "AgC2N5", "space_group": "P2_1/c", "property": "band gap", "method": {"name": "HSE06, without phonons or spin–orbit coupling, but for the values that name the coupling", "program": "dft", "known_error": "In our tests on crystals other than halides to which it gave 4 to 6 eV, HSE06 missed 14 measured band gaps by 0.4 eV on average, nearly always too narrow, and 28 edges of absorption by as much, either way."}, "notes": ["HSE06's band edges were sought on its k-mesh, at points where the ground state's bands lie at or near their edges, and where its own levels pointed to a narrower gap. So a place that symmetry doesn't fix is usually taken from those bands, and is only rough.", "Coordinates of k are in the reciprocal axes of the conventional cell."], "caution": "The crystal's structure or ground state is in some doubt; see the notes after the results.", "values": {"band_gap_eV": 4.38, "gap_type": "indirect, but nearly direct", "valence_top_at": "near k = (0.16, 0, −0.21)", "conduction_bottom_at": "near k = (0, 0.44, 0)", "least_direct_gap_eV": 4.41, "least_direct_gap_at": "near k = (0, 0.4, 0)", "band_gap_with_spin_orbit_eV": 4.36}, "structure": {"cell": {"a": 7.888, "b": 7.632, "c": 9.709, "beta": 135.05}, "sites": [["Ag", "4e", 0.1037, 0.0438, 0.3641], ["C", "4e", 0.3767, 0.6837, 0.6521], ["C", "4e", 0.4588, 0.1835, 0.8642], ["N", "4e", 0.1072, 0.738, 0.1358], ["N", "4e", 0.1909, 0.607, 0.723], ["N", "4e", 0.2208, 0.6866, 0.089], ["N", "4e", 0.3605, 0.5545, 0.7356], ["N", "4e", 0.324, 0.1806, 0.8773]], "relaxed_in": "r²SCAN", "starting_structure": "a calculated one from the Materials Cloud three-dimensional crystals database, as copied in the data set Massive Atomic Diversity"}, "ground_state": {"method": "r²SCAN", "program": "dft", "energy_above_hull_meV_per_atom": 481, "band_gap_eV": 3.08, "magnetic_order": "none"}, "notes_on_the_results": {"notes": ["The gap with spin–orbit coupling is HSE06's, less the 0.02 eV that the coupling takes from the gap in r²SCAN on this structure.", "The remaining notes are on the crystal's structure and ground state.", "The crystal's relaxation moved far from the starting structure."]}, "run_times": {"this_property": ["HSE06 single point with band energies (32 atoms, 12 k-points, bands at 10 k-points): 25 s on 16 vCPUs (AMD EPYC).", "r²SCAN+SOC single point with band energies (32 atoms, 24 k-points, with a search for the band edges over many further k-points): 23 s on 16 vCPUs (AMD EPYC).", "Together these used 13 vCPU-minutes.", "Of these, the runs added for a study of the band edges with spin–orbit coupling (methods run: r²SCAN+SOC) used 6.1 vCPU-minutes.", "A calculation may also rest on runs that weren't added for it."]}}